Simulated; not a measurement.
{"formula": "TlSn2SbO8", "space_group": "Cmmm", "property": "Mössbauer parameters", "of": {"nucleus": "119Sn"}, "method": {"name": "r²SCAN", "program": "dft", "known_error": "In our tests its isomer shifts missed 27 measured ones by 0.12 mm/s on average, and its splittings were typically a quarter off, and too large for tin(II)."}, "notes": ["The parameters are for atoms at rest. Velocities are for the γ ray of 23.87 keV. The splitting has the sign of eQVzz, for the excited level's tabulated quadrupole moment Q of −132 mb (Stone, IAEA, INDC(NDS)-0833, 2021).", "The isomer shift is against CaSnO₃ or SnO₂, from the density at the nucleus by a straight line that is fitted to the measured shifts of 27 sites. How well it ranks similar crystals hasn't been tested.", "Spin–orbit coupling is left out, which can move the gradients at and beside Tl, Sn and Sb. In our tests it moved some heavy elements' by next to nothing, and Bi's in Bi₂Se₃ by over half.", "The remaining notes are on the crystal's structure and ground state.", "The gap of an oxide of Zn, Cd, In or tetravalent Sn in r²SCAN is often half the real one."], "values": {"sites": {"Sn": {"isomer_shift_mm_per_s": 0.07, "quadrupole_splitting_mm_per_s": -0.6, "Vzz_1e21_V_per_m2": 6.97, "asymmetry": 0.48, "Vzz_axis": "along b"}}}, "structure": {"cell": {"a": 6.75, "b": 6.786, "c": 6.541}, "sites": [["Tl", "2a", 0, 0, 0], ["Sn", "4l", 0, 0.5, 0.253], ["Sb", "2d", 0, 0, 0.5], ["O", "4i", 0, 0.3179, 0], ["O", "4j", 0, 0.2997, 0.5], ["O", "8o", 0.197, 0, 0.2774]], "relaxed_in": "r²SCAN", "starting_structure": "a calculated one from the Alexandria database"}, "ground_state": {"method": "r²SCAN", "program": "dft", "energy_above_hull_meV_per_atom": 27, "magnetic_order": "none"}, "notes_on_the_results": {"notes": ["By Löwdin's projections, Sn's valence shell holds 0.81 s and 1.42 p electrons, of which the p orbital along the axis of Vzz holds 0.46 electrons, and the two across it 0.48 each on average. These counts move charge from anions to cations, so they compare only between sites with like neighbours, and to about 0.03 electron. In our tests an imbalance of under 0.2 electron followed the gradient poorly. In a few test crystals an s electron was worth about +3.6 mm/s of shift, and a p electron −0.4."]}, "run_times": {"this_property": ["r²SCAN single point with electric field gradients (12 atoms, 256 k-points): 20 s on 4 vCPUs (Intel Xeon).", "r²SCAN single point (12 atoms, 256 k-points): 25 s on 4 vCPUs (Intel Xeon).", "Together these used 3.0 vCPU-minutes."]}}